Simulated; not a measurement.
{"material": "I4/mmm Pt₂Si(100) on Fd-3m LiGa(100)", "family": "joints between two conductors", "design": {"substrate": "LiGa", "film": "Pt2Si", "fit": 1}, "method": "One abrupt interface between two stoichiometric slabs in vacuum, at 0 K, with the film strained to the substrate. Indices are on the axes of each space group's standard setting. Each crystal was relaxed beforehand in r²SCAN+rVV10 in VASP. The learned potential PET-MAD ranked its faces and endings, and with D3 chose the arrangement, and but for magnetic metals and some other magnets set the film's thinning and inner displacements and each slab's far face, which DFT holds as they are. r²SCAN+rVV10 in our DFT code (PAW, 480 eV, dipole correction) relaxed up to 6 Å on each side of the interface, and the same atoms of each slab alone, for up to three pairs of endings. The values are those of the pair with the highest work of separation less the cost of its two cuts, which is the potential's less what the bare slabs gain in DFT.", "check_against_measurements": {"summary": "The works were compared with published values for 30 pairs. The 6 pairs of solid elements, whose values rest on estimated surface energies, were 0.27 J/m² off (root mean square), but the 24 of a metal on a carbide, nitride or boride, mostly measured as liquid drops and then raised by 28% (the median by which the solid metals' calculated surface energies exceed their liquids' measured surface tensions), were 1.3 J/m² too high on average, and their differences hardly beat predicting none (1.15 against 1.26 J/m²). The work functions of 41 faces, nearly all of elements, were 0.31 eV off, and 0.11 eV too low on average. Works between other compounds, and the distance, are unchecked. About a fifth of the library was added after this comparison: most of its magnets, ordered alloys and semimetals, every crystal of over 24 atoms, and those with Pr, Nd or a noble gas.", "properties": {"work of separation": {"bar": "missed, with an error in a change of 1.18 J/m², against a bar of 0.45 and 1.44 for predicting no change", "least_change_taken_as_resolved": "1.45 J/m²"}, "contact potential": {"bar": "missed, with an error in a change of 0.41 eV, against a bar of 0.30 and 0.82 for predicting no change", "least_change_taken_as_resolved": "0.45 eV"}}}, "warnings": ["Nothing tests how far the two crystals would react in time, or whether this interface could be grown. Other faces, endings or oxygen contents can give very different values."], "caution": "Some of these results are doubtful; see the notes after them.", "substrate": {"formula": "LiGa", "space_group": "Fd-3m", "lattice_lengths_A": [6.139, 6.139, 6.139], "face": "(100)", "cells_in_the_ending": 1, "outer_planes_before_relaxing": "LiGa, LiGa at 1.5 Å", "on_the_relaxed_bare_face": "each element's outermost atom lies at a depth of 0.0 Å for Li and 0.5 Å for Ga", "bare_work_function_eV": 3.79}, "film": {"formula": "Pt2Si", "space_group": "I4/mmm", "lattice_lengths_A": [3.938, 3.938, 5.954], "face": "(100)", "cells_in_the_ending": 1, "outer_planes_before_relaxing": "Pt₂Si, Pt₂Si at 2.0 Å", "on_the_relaxed_bare_face": "each element's outermost atom lies at a depth of 0.0 Å for Si and 0.1 Å for Pt", "note": "The lattice lengths are the unstrained crystal's, and the bare levels the strained film's.", "bare_work_function_eV": 5.41}, "fit": "3 cells of Pt₂Si(100) on 4 of LiGa(100), with [001] along [001], in 75.4 Å² and 118 atoms; the film is strained by +3.9% and +3.1% in the plane and −4.6% along its normal", "values": {"work_of_separation_J_per_m2": 2.67, "shortest_distance_across_A": 2.43, "contact_potential_eV": 1.62}, "standard_errors": {}, "definitions": {"work_of_separation_J_per_m2": "The energy to part the interface into two relaxed slabs, with the film still strained.", "shortest_distance_across_A": "The shortest distance between an atom of the substrate and one of the film.", "contact_potential_eV": "The film's work function less the substrate's, on the bare faces that join."}, "search": ["the learned potential PET-MAD, with D3's dispersion, relaxed 32 placings, and has a work of separation of 2.88 J/m² for this one", "LiGa ends, before relaxing and in one cell of its face, in LiGa, LiGa at 1.5 Å", "Pt₂Si ends, before relaxing and in one cell of its face, in Pt₂Si, Pt₂Si at 2.0 Å"], "other_endings": [], "bonding": "shortest distance across 2.43 Å (Si–Ga, the film's atom first); contacts within 1.17 times their covalent radii and 0.7 Å of both atoms' shortest: Si–Ga 2.7 per nm² at 2.43–2.53 Å, Si–Li 1.3 per nm² at 2.48 Å, Pt–Ga 14.6 per nm² at 2.50–2.75 Å, Pt–Li 25.2 per nm² at 2.55–2.96 Å", "structure": {"cell_A": [[4.341, 4.341, 0.0], [-8.682, 8.682, 0.0], [0.0, 0.0, 35.84]], "symbols": "Li Ga Li Ga Li Ga Li Ga Li Ga Li Ga Li Ga Li Ga Li Ga Li Ga Li Ga Li Ga Li Ga Li Ga Li Ga Li Ga Li Ga Li Ga Li Ga Li Ga Li Ga Li Ga Li Ga Li Ga Li Ga Li Ga Li Ga Li Ga Li Ga Li Ga Li Ga Li Ga Pt Pt Si Pt Pt Si Pt Pt Si Pt Pt Si Pt Pt Si Pt Pt Si Pt Pt Si Pt Pt Si Pt Pt Si Pt Pt Si Pt Pt Si Pt Pt Si Pt Pt Si Pt Pt Si Pt Pt Si Pt Pt Si Pt Pt Si Pt Pt Si", "substrate_atoms": 64, "positions_from_the_learned_potential_A": [[-2.16, 4.34, 6.7], [-4.34, 6.51, 7.12], [-2.17, 6.51, 8.67], [-4.34, 4.34, 8.62], [-4.34, 6.51, 10.21], [-2.17, 4.34, 10.24], [-4.34, 4.34, 11.78], [-2.17, 6.51, 11.79], [-2.22, 4.31, 13.35], [-4.3, 6.49, 13.31], [-2.04, 6.52, 14.91], [-0.02, 8.69, 14.9], [-4.01, 6.77, 16.79], [-2.17, 4.29, 16.36], [-0.06, 8.55, 17.6], [-2.12, 7.18, 18.54], [-2.16, 8.68, 6.7], [-4.34, 10.85, 7.12], [-6.51, 6.51, 8.67], [-4.34, 8.68, 8.62], [-4.34, 10.85, 10.21], [-2.17, 8.68, 10.24], [-4.34, 8.68, 11.78], [-6.51, 6.51, 11.79], [-2.15, 8.69, 13.34], [-4.31, 10.85, 13.34], [-6.35, 6.53, 14.96], [-4.33, 8.63, 14.8], [-4.27, 10.63, 16.54], [-2.23, 8.71, 16.35], [-5.06, 9.2, 19.21], [-6.3, 6.51, 17.81], [-6.51, 8.68, 6.7], [-0.0, 2.17, 7.12], [-6.51, 10.85, 8.67], [-8.68, 8.68, 8.62], [0.0, 2.17, 10.21], [-6.51, 8.68, 10.24], [-8.68, 8.68, 11.78], [-6.51, 10.85, 11.79], [-6.53, 8.66, 13.34], [-0.05, 2.17, 13.37], [-6.48, 10.81, 14.88], [-4.35, 12.99, 14.93], [-0.1, 2.35, 16.3], [-6.41, 8.7, 16.42], [4.26, 4.38, 17.76], [2.06, 2.16, 17.79], [2.18, 4.34, 6.7], [-0.0, 6.51, 7.12], [-2.17, 2.17, 8.67], [0.0, 4.34, 8.62], [0.0, 6.51, 10.21], [2.17, 4.34, 10.24], [0.0, 4.34, 11.78], [-2.17, 2.17, 11.79], [2.18, 4.34, 13.36], [-0.01, 6.54, 13.25], [1.89, 6.47, 14.99], [-0.05, 4.44, 14.8], [-0.29, 5.65, 17.26], [2.03, 4.28, 16.36], [0.24, 3.6, 19.26], [2.07, 6.52, 17.79], [-3.21, 5.51, 29.07], [-1.28, 7.44, 29.07], [-3.69, 7.92, 29.14], [-2.55, 9.06, 27.26], [-4.83, 6.78, 27.26], [-0.07, 8.65, 27.39], [-3.31, 5.41, 25.41], [-1.18, 7.54, 25.42], [-3.69, 7.92, 25.42], [-2.58, 9.03, 23.55], [-4.8, 6.82, 23.53], [-0.04, 8.65, 23.56], [-3.18, 5.49, 21.72], [-1.19, 7.51, 21.76], [-3.7, 7.95, 21.58], [-2.39, 9.29, 19.97], [-4.42, 6.69, 19.53], [-0.02, 8.67, 20.07], [-6.1, 8.4, 29.07], [-4.18, 10.33, 29.07], [2.1, 2.14, 29.14], [3.24, 3.28, 27.26], [0.95, 0.99, 27.26], [-2.97, 11.54, 27.39], [-6.21, 8.3, 25.41], [-4.08, 10.43, 25.42], [2.09, 2.13, 25.42], [3.19, 3.27, 23.56], [0.96, 0.97, 23.55], [-2.95, 11.52, 23.54], [-6.15, 8.27, 21.61], [-4.16, 10.4, 21.75], [2.07, 2.13, 21.72], [3.14, 3.22, 19.8], [0.96, 1.04, 19.83], [-3.18, 11.63, 19.86], [-0.32, 2.62, 29.07], [1.61, 4.55, 29.07], [-0.8, 5.03, 29.14], [0.34, 6.17, 27.26], [-1.94, 3.89, 27.26], [2.82, 5.75, 27.39], [-0.42, 2.51, 25.41], [1.71, 4.65, 25.42], [-0.8, 5.03, 25.42], [0.29, 6.11, 23.54], [-1.9, 3.92, 23.55], [2.78, 5.78, 23.54], [-0.41, 2.58, 21.7], [1.63, 4.64, 21.66], [-0.82, 5.0, 21.47], [0.32, 6.34, 19.67], [-2.25, 4.71, 18.97], [2.88, 5.66, 19.92]], "relaxed_positions_A": [[-2.16, 4.34, 6.7], [-4.34, 6.51, 7.12], [-2.17, 6.51, 8.67], [-4.34, 4.34, 8.62], [-4.34, 6.51, 10.21], [-2.17, 4.34, 10.24], [-4.34, 4.34, 11.78], [-2.17, 6.51, 11.79], [-2.23, 4.3, 13.35], [-4.31, 6.49, 13.33], [-2.03, 6.52, 14.94], [-0.02, 8.69, 14.94], [-3.98, 6.71, 16.8], [-2.19, 4.31, 16.41], [-0.06, 8.5, 17.69], [-2.13, 7.16, 18.6], [-2.16, 8.68, 6.7], [-4.34, 10.85, 7.12], [-6.51, 6.51, 8.67], [-4.34, 8.68, 8.62], [-4.34, 10.85, 10.21], [-2.17, 8.68, 10.24], [-4.34, 8.68, 11.78], [-6.51, 6.51, 11.79], [-2.13, 8.7, 13.35], [-4.3, 10.85, 13.38], [-6.38, 6.53, 15.01], [-4.32, 8.62, 14.84], [-4.27, 10.63, 16.61], [-2.22, 8.7, 16.39], [-5.05, 9.21, 19.25], [-6.29, 6.49, 17.84], [-6.51, 8.68, 6.7], [-0.0, 2.17, 7.12], [-6.51, 10.85, 8.67], [-8.68, 8.68, 8.62], [0.0, 2.17, 10.21], [-6.51, 8.68, 10.24], [-8.68, 8.68, 11.78], [-6.51, 10.85, 11.79], [-6.53, 8.66, 13.36], [-0.06, 2.17, 13.4], [-6.49, 10.81, 14.91], [-4.36, 12.99, 14.96], [-0.12, 2.34, 16.34], [-6.4, 8.7, 16.48], [4.26, 4.4, 17.8], [2.05, 2.16, 17.84], [2.18, 4.34, 6.7], [-0.0, 6.51, 7.12], [-2.17, 2.17, 8.67], [0.0, 4.34, 8.62], [0.0, 6.51, 10.21], [2.17, 4.34, 10.24], [0.0, 4.34, 11.78], [-2.17, 2.17, 11.79], [2.17, 4.35, 13.37], [-0.01, 6.55, 13.26], [1.86, 6.47, 15.05], [-0.06, 4.45, 14.82], [-0.29, 5.67, 17.25], [2.0, 4.28, 16.42], [0.27, 3.61, 19.3], [2.08, 6.57, 17.86], [-3.21, 5.51, 29.14], [-1.28, 7.44, 29.14], [-3.69, 7.93, 29.21], [-2.55, 9.07, 27.33], [-4.83, 6.78, 27.33], [-0.07, 8.65, 27.47], [-3.31, 5.41, 25.49], [-1.18, 7.54, 25.49], [-3.69, 7.92, 25.5], [-2.59, 9.03, 23.62], [-4.78, 6.82, 23.6], [-0.04, 8.65, 23.64], [-3.17, 5.5, 21.78], [-1.19, 7.52, 21.83], [-3.7, 7.95, 21.64], [-2.38, 9.27, 19.99], [-4.43, 6.68, 19.57], [-0.02, 8.68, 20.17], [-6.1, 8.41, 29.14], [-4.17, 10.34, 29.14], [2.1, 2.14, 29.21], [3.24, 3.28, 27.33], [0.96, 1.0, 27.33], [-2.97, 11.54, 27.47], [-6.2, 8.3, 25.49], [-4.07, 10.44, 25.49], [2.1, 2.14, 25.5], [3.18, 3.26, 23.61], [0.97, 0.99, 23.61], [-2.94, 11.53, 23.61], [-6.15, 8.24, 21.67], [-4.14, 10.42, 21.8], [2.06, 2.13, 21.76], [3.13, 3.21, 19.83], [0.98, 1.03, 19.89], [-3.18, 11.62, 19.91], [-0.31, 2.62, 29.14], [1.61, 4.55, 29.14], [-0.8, 5.03, 29.21], [0.35, 6.17, 27.33], [-1.94, 3.89, 27.33], [2.82, 5.76, 27.47], [-0.42, 2.52, 25.49], [1.72, 4.65, 25.49], [-0.8, 5.03, 25.5], [0.29, 6.1, 23.6], [-1.89, 3.93, 23.62], [2.79, 5.77, 23.6], [-0.42, 2.6, 21.75], [1.64, 4.67, 21.69], [-0.81, 5.0, 21.51], [0.25, 6.36, 19.66], [-2.23, 4.71, 19.05], [2.92, 5.67, 19.95]], "largest_force_eV_per_A": 0.024}, "notes_on_the_results": {"warnings": ["The joined cell has rearranged, moving an atom of Li in LiGa by 1.6 Å, and another search could end elsewhere."]}, "run_times": ["structure search with the learned potential PET-MAD and D3 (118 atoms): 125 s on 16 vCPUs (Intel Xeon).", "r²SCAN+rVV10 relaxation of a slab in our DFT code, 3 runs (54 to 118 atoms): 65 to 215 s each on 16 vCPUs (AMD EPYC).", "r²SCAN+rVV10 single point of a slab in our DFT code, 3 runs (54 to 118 atoms): 54 to 199 s each on 16 vCPUs (AMD EPYC, Intel Xeon)."]}